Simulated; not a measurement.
{"formula": "Pb2CeS4", "space_group": "Pbam", "property": "electric field gradients and quadrupole couplings", "method": {"name": "r²SCAN+rVV10", "program": "dft", "known_error": "In our tests on 74 crystals, 83 quadrupole couplings of various elements lay typically 10% from the measured ones, and within 25% four times in five, though small ones can be far off."}, "notes": ["The gradients are for atoms at rest. Vzz is the tensor's principal value of largest size. A coupling is the size of eQVzz/h, for the isotope's tabulated quadrupole moment Q (Stone, IAEA, INDC(NDS)-0833, 2021). A site's number counts its element's sites in the structure's order.", "Spin–orbit coupling is left out, which can move the gradients at and beside Pb and Ce. In our tests it moved some heavy elements' by next to nothing, and Bi's in Bi₂Se₃ by over half.", "We haven't compared a gradient at Pb with measurement, so the known error doesn't cover it.", "The remaining notes are on the crystal's structure and ground state.", "r²SCAN leaves the 4f electron of trivalent Ce at the Fermi level, which can make an insulator a metal. A partly filled 4f shell has several states in r²SCAN, and a calculation can end in one that is up to 0.1 eV per atom above the lowest.", "With spin–orbit coupling a gap in r²SCAN+rVV10 is usually too narrow, so it needn't be nearer the real one than the gap without."], "caution": "Some of these results are doubtful; see the notes after them.", "values": {"sites": {"Pb": {"Vzz_1e21_V_per_m2": 9.25, "asymmetry": 0.65}, "Ce": {"Vzz_1e21_V_per_m2": null}, "S1": {"Vzz_1e21_V_per_m2": 3.35, "asymmetry": 0.83, "Vzz_axis": "towards a neighbouring Pb", "isotope": "33S", "quadrupole_coupling_size_MHz": 5.63, "highest_NQR_line_MHz": 3.12}, "S2": {"Vzz_1e21_V_per_m2": -5.46, "asymmetry": 0.22, "Vzz_axis": "towards a neighbouring Ce", "isotope": "33S", "quadrupole_coupling_size_MHz": 9.17, "highest_NQR_line_MHz": 4.62}}}, "structure": {"cell": {"a": 7.269, "b": 12.318, "c": 4.148}, "sites": [["Pb", "4g", 0.1025, 0.3262, 0], ["Ce", "2b", 0, 0, 0.5], ["S", "4g", 0.2389, 0.0413, 0], ["S", "4h", 0.1316, 0.795, 0.5]], "relaxed_in": "r²SCAN+rVV10", "starting_structure": "a calculated one from the Alexandria database"}, "ground_state": {"method": "r²SCAN+rVV10", "program": "dft", "energy_above_hull_meV_per_atom": 50, "magnetic_order": "none"}, "notes_on_the_results": {"notes": ["In 10²¹ V/m², Vzz comes out as +9.33 (asymmetry 0.24) at Ce. That isn't given as a value, since the f shell may be partly filled, and this calculation can't be relied on for which of its orbitals are filled.", "By Löwdin's projections, S1's p orbital along the axis of Vzz holds 1.52 electrons, and the two across it 1.56 each on average; S2's p orbital along the axis of Vzz holds 1.61 electrons, and the two across it 1.51 each on average. These counts move charge from anions to cations, so they compare only between sites with like neighbours, and to about 0.03 electron. In our tests an imbalance of under 0.2 electron followed the gradient poorly.", "Where the asymmetry is near 1, Vzz's sign and axis say little.", "The remaining notes are on the crystal's structure and ground state.", "Spin–orbit coupling narrows the gap in r²SCAN+rVV10 little, if at all. In our tests on such compounds of Pb, Bi or Po, that gap was typically 20 to 30% narrower than HSE06's, which may itself be too wide.", "Its Ce comes out tetravalent, with no moment, which is doubtful in a compound without N, O, F or Cl: in our tests Ce was trivalent in all 30 such compounds that had a gap and a measured structure, though most of their formulas ask for that. So the real crystal, if it exists, may have moments on Ce, and then a narrower gap or none, whatever the method's usual error."]}, "run_times": {"this_property": ["r²SCAN+rVV10 single point with electric field gradients (14 atoms, 135 k-points): 42 s on 16 vCPUs (Intel Xeon).", "r²SCAN+rVV10 single point (14 atoms, 135 k-points): 60 s on 16 vCPUs (Intel Xeon).", "Together these used 27 vCPU-minutes."]}}